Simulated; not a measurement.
{"formula": "FeGa4Al", "space_group": "I4/mcm", "property": "surface energy and work function", "of": {"face": "(0 0 1)", "termination": "half a plane of Al, with 2 Ga at 1.39 Å beneath it as cut"}, "method": {"name": "r²SCAN on a slab", "program": "dft", "known_error": "In our r²SCAN tests on four faces of Fe and Ni, work functions were 0.25 to 1.0 eV too low, and Fe's mean surface energy matched measurement; other magnets' are untested."}, "notes": ["The slab was started in the crystal's magnetic order, and no other was tried at the face.", "The surface stress is rough: in our test on one face of a metal, it went from 0.8 to 1.9 N/m with the mesh and the thickness.", "The moments are sizes, for each element's outermost atoms, however deep those lie. Each is within a sphere whose radius is about 0.4 of its atom's shortest bond, so a change in that bond at the face changes the value by that alone.", "The cut leaves half of one plane on each side, and a face that ends in a whole plane can have very different values.", "The cut breaks 20.2 Ga–Al (2.76 Å), 10.1 Ga–Ga (2.77 Å) and 5.1 Fe–Al (2.40 Å) bonds per nm², for the two new faces together.", "The slab is bare and stoichiometric. A learned potential (PET-OMat) chose its cut and starting positions, from which r²SCAN relaxed it. A reconstruction may have been missed, and no other thickness was tried.", "The remaining notes are on the crystal's structure and ground state.", "r²SCAN puts the magnetic metals Cr, Fe and Co too low in energy beside many of their compounds, so one that has been made can seem unstable, most of all where that element is among its competing phases.", "r²SCAN can give a metal moments that are too large, or that the real one lacks, and can choose the wrong order."], "caution": "Some of these results are doubtful; see the notes after them.", "structure": {"cell": {"a": 6.287, "c": 9.59}, "sites": [["Fe", "4a", 0, 0, 0.25], ["Ga", "16l", 0.1541, 0.6541, 0.1446], ["Al", "4c", 0, 0, 0]], "relaxed_in": "r²SCAN", "starting_structure": "a calculated one from the Alexandria database", "slab": {"atoms": 72, "thickness_A": 14.4, "surface_cell": {"a": 6.29, "b": 12.57, "gamma": 90.0}}}, "values": {"surface_energy_J_per_m2": 1.14, "work_function_eV": 4.18, "tensile_surface_stress_averaged_over_directions_N_per_m": 0.4, "outer_atoms_move_out_from_slab_middle_A": {"Al": {"least": -1.08, "greatest": -0.96}}, "moment_within_spheres_of_topmost_atoms_μB": {"Fe": {"least": 1.49, "greatest": 2.26}}, "their_moment_within_spheres_in_the_crystal_μB": {"Fe": 1.74}}, "ground_state": {"method": "r²SCAN", "program": "dft", "energy_above_hull_meV_per_atom": 49, "magnetic_order": "ferromagnetic"}, "notes_on_the_results": {"notes": ["Relaxing forms new Ga–Ga bonds of 2.50 Å in place of severed ones.", "It moves Al atoms by up to 2.4 Å, so the values are of a face that has rearranged, and may no longer end as it was cut.", "Another cut of this face gives 1.14 J/m², as the mean of its two sides."]}, "run_times": {"this_property": ["The learned potential PET-OMat, first guess at the structure, which DFT may not use (12 atoms): 8 s on 4 vCPUs (Intel Xeon).", "The learned potential PET-OMat, screening and relaxations of candidate slabs, 3 runs (at most 96 atoms): from 92 s (1 face) to 6.4 min (12 faces) on 16 vCPUs (AMD EPYC), summing to 11 min.", "r²SCAN relaxation in a fixed cell, 5 runs (spin-polarised, cell with vacuum): from 75 s (36 atoms, 36 k-points, 5 steps) to 14 min (72 atoms, 18 k-points, 16 steps) on 16 vCPUs (AMD EPYC), summing to 27 min.", "r²SCAN single point, 10 runs (spin-polarised): from 55 s (12 atoms, 1,134 k-points) to 7.0 min (72 atoms, 45 k-points, cell with vacuum) on 16 vCPUs (AMD EPYC), summing to 31 min.", "Together these used 18 vCPU-hours.", "These runs were for 5 cuts of its faces together."]}}